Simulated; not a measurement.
{"formula": "Ga2SeS2", "space_group": "Cc", "property": "elastic stiffness", "method": {"name": "r²SCAN, from the stresses under strains of about 1% with the atoms relaxed, at 0 K", "program": "dft", "known_error": "In our tests of r²SCAN on semiconductors and insulators without moments, the bulk modulus was typically 6% from the measured one (167 crystals), and the shear modulus 4%, mostly too high (57)."}, "notes": ["The constants are the independent ones, in Voigt's notation, with x along a and y in the plane of a and b.", "The first three moduli are a polycrystal's, as Hill's means of Reuss's and Voigt's bounds, and they give the sound speeds and the Debye temperature. The hydrostatic bulk modulus is a single crystal's, in the limit of zero pressure. The minimum conductivity is Cahill's estimate of what vibrations alone would carry in the same solid fully disordered, at high temperature, and isn't the crystal's.", "An elastically stable crystal can still have unstable vibrations.", "The remaining notes are on the crystal's structure and ground state.", "The gap in r²SCAN is typically 20 to 30% too narrow, by our tests."], "values": {"bulk_modulus_GPa": 36.8, "shear_modulus_GPa": 26.0, "young_modulus_GPa": 63.1, "poisson_ratio": 0.21, "elastically_stable": true, "elastic_constants_GPa": {"C11": 55.0, "C12": 23.4, "C13": 12.4, "C22": 75.1, "C23": 17.3, "C33": 106, "C44": 25.5, "C55": 22.9, "C66": 25.6, "C15": -4.3, "C25": 0.5, "C35": -6.3, "C46": -1.7}, "density_g_per_cm3": 4.07, "hydrostatic_bulk_modulus_GPa": 35.5, "bulk_modulus_bounds_GPa": [35.5, 38.0], "shear_modulus_bounds_GPa": [25.0, 27.0], "universal_anisotropy_index": 0.46, "bulk_over_shear_modulus": 1.41, "young_moduli_along_x_y_z_GPa": [46.5, 63.4, 99.4], "linear_compressibilities_along_x_y_z_per_TPa": [13.8, 7.4, 6.87], "longitudinal_sound_speed_km_per_s": 4.19, "transverse_sound_speed_km_per_s": 2.53, "mean_sound_speed_km_per_s": 2.79, "debye_temperature_K": 292, "minimum_lattice_thermal_conductivity_W_per_m_K": 0.64}, "structure": {"cell": {"a": 11.507, "b": 6.464, "c": 7.209, "beta": 120.71}, "sites": [["Ga", "4a", 0, 0.0683, 0], ["Ga", "4a", 0.1542, 0.4038, 0.4856], ["Se", "4a", 0.3587, 0.3903, 0.1086], ["S", "4a", 0.0302, 0.4137, 0.1095], ["S", "4a", 0.1968, 0.0879, 0.6202]], "relaxed_in": "r²SCAN", "starting_structure": "a calculated one from the Open Quantum Materials Database"}, "ground_state": {"method": "r²SCAN", "program": "dft", "energy_above_hull_meV_per_atom": 10, "magnetic_order": "none"}, "notes_on_the_results": {"notes": ["The remaining notes are on the crystal's structure and ground state.", "The crystal lies 10 meV per atom above another structure of this formula, one built by analogy with a form of Ga₂TeS₂, in space group I4_1md."]}, "run_times": {"this_property": ["r²SCAN relaxation in a fixed cell for the elastic constants, 9 runs (10 atoms, 100 k-points): from 19 s (3 steps) to 54 s (6 steps) on 16 vCPUs (Intel Xeon), summing to 5.3 min."]}}